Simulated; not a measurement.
{"formula": "W5Si3", "space_group": "I4/mcm", "property": "surface energy and work function", "of": {"face": "(1 0 0)", "termination": "W, with Si at 1.05 Å beneath it as cut"}, "method": {"name": "r²SCAN on a slab", "program": "dft", "known_error": "In our r²SCAN tests, work functions were 0.2 eV too low on average and up to 0.7 (37 faces of 16 crystals), and five elements' mean surface energies within 21% of measurement; compounds' are untested."}, "notes": ["The surface stress is rough: in our test on one face of a metal, it went from 0.8 to 1.9 N/m with the mesh and the thickness.", "The cut isn't flat, but goes round some atoms.", "The cut breaks 33.7 W–Si (2.53 to 2.58 Å) and 33.7 W–W (3.19 to 3.21 Å) bonds per nm², for the two new faces together.", "The slab is bare and stoichiometric. A learned potential (PET-OMat) chose its cut and starting positions, from which r²SCAN relaxed it. A reconstruction may have been missed, and no other thickness was tried.", "The values leave out spin–orbit coupling."], "values": {"surface_energy_J_per_m2": 2.48, "work_function_eV": 4.3, "tensile_surface_stress_averaged_over_directions_N_per_m": 3.0, "outer_atoms_move_out_from_slab_middle_A": {"W": -0.37}}, "structure": {"cell": {"a": 9.621, "c": 4.937}, "sites": [["W", "4b", 0, 0.5, 0.25], ["W", "16k", 0.0755, 0.2236, 0], ["Si", "4a", 0, 0, 0.25], ["Si", "8h", 0.1678, 0.6678, 0]], "relaxed_in": "r²SCAN", "starting_structure": "a calculated one from the Materials Project", "slab": {"atoms": 48, "thickness_A": 14.4, "surface_cell": {"a": 4.94, "b": 9.62, "gamma": 90.0}}}, "ground_state": {"method": "r²SCAN", "program": "dft", "energy_above_hull_meV_per_atom": 20, "magnetic_order": "none"}, "run_times": {"this_property": ["The learned potential PET-OMat, first guess at the structure, which DFT may not use (16 atoms): 8 s on 4 vCPUs (AMD EPYC).", "The learned potential PET-OMat, screening and relaxations of candidate slabs, 3 runs (at most 112 atoms): from 54 s (1 face) to 4.2 min (12 faces) on 16 vCPUs, summing to 7.0 min.", "r²SCAN relaxation in a fixed cell, 4 runs (cell with vacuum): from 7.1 min (32 atoms, 64 k-points, 5 steps) to 10 min (64 atoms, 20 k-points, 5 steps) on 16 vCPUs, summing to 36 min.", "r²SCAN single point, 8 runs: from 25 s (16 atoms, 960 k-points) to 3.6 min (64 atoms, 48 k-points, cell with vacuum) on 16 vCPUs, summing to 11 min.", "Together these used 14 vCPU-hours.", "These runs were for 4 cuts of its faces together."]}}